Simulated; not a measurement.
{"formula": "As2Se3", "space_group": "P2_1/c", "property": "a dopant's or impurity's charge states, levels and formation energy", "of": {"defect": "Bi on As's site", "site": ["As", "4e", 0.108, 0.1757, 0.4892]}, "series": ["Guests on As's site in As2Se3 (P2_1/c)", "Bi on As's site in different crystals"], "results": {"r²SCAN+rVV10": {"method": {"name": "r²SCAN+rVV10 supercell at one k-point, searched from several starting structures in PBEsol, corrected for its size, and set against HSE06's band edges, with the energies of the states that are stable or nearly so from a larger supercell of 120 atoms at four k-points", "program": "VASP 6.6.1 for the supercells and the alignment of the band edges, and our DFT code for the host's permittivities, gap in HSE06 and competing phases, with our own scripts for the search, the relaxations and the size correction", "known_error": "As it's run here, against 16 measured levels of s and p elements on a site (12 in Si or Ge), this method was 0.09 eV off on average, or 7% of the gap (34% at worst), where guessing mid-gap is 31% off. That passed our mark. It gave no value for 2 more. The tests of the method as it's run here weren't blind: the calculation, and our rules for which values count, were refined after results on those cases had been seen, though nothing was fitted to them. Formation energies were checked only for 8 interstitial 3d metals in Si, and were 0.43 eV (16%) from measured ones on average, and mostly too low.", "formation_energies": "They are VASP's, all shifted by under 0.01 eV, which is our DFT code's difference from it on single points at a charge of 0, each with its own elements. That is because VASP's PAW files here are lighter."}, "values": {"host_band_gap_in_HSE06_eV": 2.0, "stable_charges": [0], "transition_levels": [], "formation_energy_with_fermi_level_at_valence_band_top_eV": {"+2": 0.56, "0": 0.36, "-2": 4.64}, "formation_energy_with_fermi_level_in_mid_gap_eV": 0.36, "growth_for_these_energies": {"favours_the_defect": "most", "chemical_potentials_from_elements_at_0_K_eV": {"Bi": -0.75, "As": 0.0}, "in_equilibrium_with": ["solid Bi₂Se₃ from the Materials Project"]}}, "bader_charges": {"method": "Bader's partition of r²SCAN+rVV10's density in our DFT code, on VASP's structures and spins, in units of e. They are usually much smaller than formal charges.", "by_the_cell's_charge": {"0": {"guest": 1.02, "atom_that_it_replaces": 0.53, "nearest_neighbours": [{"element": "Se", "count": 3, "mean_charge": -0.48, "in_the_perfect_crystal": -0.36}]}}}, "second_code": {"method": "Our DFT code repeated the stable states in r²SCAN+rVV10 as single points on VASP's structures and spins, with its own PAW files and its own energies of the elements. It then searched each for a lower electronic state, with the spin free and the atoms held. The structures, the band edges, any change in a larger supercell and any hydrogen-like estimate are taken from the first calculation, so those aren't checked.", "formation_energy_from_the_elements_in_mid_gap": {"VASP_eV": -0.39, "dft_eV": -0.39, "difference_as_percent": 0.5}, "search_by_charge": {"0": "It found no state more than 0.05 eV lower."}}}, "HSE06": {"method": {"name": "HSE06 supercell at one k-point, with the atoms relaxed from where r²SCAN+rVV10 left them after a search in PBEsol, and corrected for its size, with r²SCAN+rVV10's changes of energy in a larger supercell of 120 atoms at four k-points", "program": "Our DFT code, after the semilocal runs in VASP 6.6.1, with our own scripts for the search, the relaxations and the size correction", "known_error": "As it's run here, against 18 measured levels of s and p elements on a site (13 in Si or Ge), this method was 0.08 eV off on average, or 9% of the gap (36% at worst), and mostly too high, where guessing mid-gap is 32% off. That passed our mark. The tests of the method as it's run here weren't blind: the calculation, and our rules for which values count, were refined after results on those cases had been seen, though nothing was fitted to them."}, "values": {"host_band_gap_eV": 2.04, "stable_charges": [0], "transition_levels": []}}, "DD-RSH-CAM": {"method": {"name": "DD-RSH-CAM supercell at one k-point, with the atoms relaxed from where r²SCAN+rVV10 left them after a search in PBEsol, and corrected for its size, with r²SCAN+rVV10's changes of energy in a larger supercell of 120 atoms at four k-points", "program": "Our DFT code, after the semilocal runs in VASP 6.6.1, with our own scripts for the search, the relaxations and the size correction", "known_error": "As it's run here, against 16 measured levels of s and p elements on a site (13 in Si or Ge), this method was 0.10 eV off on average, or 10% of the gap (42% at worst), and mostly too high, where guessing mid-gap is 31% off. That passed our mark. It gave no value for 2 more. The tests of the method as it's run here weren't blind: the calculation, and our rules for which values count, were refined after results on those cases had been seen, though nothing was fitted to them."}, "values": {"host_band_gap_eV": 2.16, "stable_charges": null, "transition_levels": [{"charges": "+2/0", "above_valence_band_eV": null, "below_conduction_band_eV": null}]}}}, "agreement": "The functionals r²SCAN+rVV10 and HSE06 agree that this defect stays neutral, with no donor or acceptor level. The defect has no settled list of charges in DD-RSH-CAM. No level has a value in two of them. Levels that aren't settled in DD-RSH-CAM are left out of this comparison, and may differ more. These results aren't independent: the hybrids start from r²SCAN+rVV10's structures and spins, or from each other's, and try no other charge, and r²SCAN+rVV10 takes HSE06's band edges.", "formation_energy_from_the_elements_in_mid_gap": {"about": "The guest comes from its element at 0 K, and any atom that it replaces returns to its own, so no compound limits their chemical potentials. The Fermi level is in the middle of HSE06's gap, and each method has its own lowest charge there. The elements have r²SCAN's structures and magnetic orders in each method, but for weak moments and moves worth under 0.05 eV, and any change that r²SCAN found in a larger supercell is added in each. Unless it's noted otherwise, the r²SCAN and rev-vdW-DF2 values are VASP's, shifted by our DFT code's difference from it on single points in r²SCAN. The HSE06 value comes from the same code and supercells as its levels, with no dispersion forces. The rev-vdW-DF2 value comes from single points in VASP on r²SCAN's structures and spins, at each charge within 0.5 eV of the lowest in r²SCAN. HSE06's and rev-vdW-DF2's formation energies haven't been checked against measurements.", "r²SCAN+rVV10": {"program": "VASP, shifted towards our DFT code", "charge": 0, "energy_eV": -0.39}, "HSE06": {"program": "our DFT code", "charge": 0, "energy_eV": -0.28, "by_charge_with_fermi_level_at_valence_band_top_eV": {"0": -0.28}}, "rev-vdW-DF2": {"program": "VASP, shifted towards our DFT code", "charge": 0, "energy_eV": -0.31}, "agreement": {"on_the_sign": "they agree", "spread_eV": 0.11, "spread_as_percent_of_the_mean_size": 34}}, "explaining_quantities": {"about": "These are for the first supercell, and the charges that came out stable, except those whose energy is only an estimate. Each functional relaxes from the last one's structure, and stops once it's predicted to gain under 8 meV more (16 in r²SCAN, after its first step), so distances may be a few hundredths of an Å off its own minimum, or still the last one's. One k-point can split bonds that should be equal, by as much as 6% for a soft centre in a narrow gap, and so a splitting of that size doesn't show a real distortion. A guest's move off its site may be false too. Orbitals are Kohn–Sham ones at the supercell's one k-point, which misses the band edges, and count from that functional's own valence-band top with no correction for the cell's charge, so they aren't transition levels. The nearest atoms needn't all be bonded.", "host_band_edges_on_r²SCAN+rVV10's_structure_with_the_mean_potentials_aligned": {"r²SCAN+rVV10": {"valence_band_top_eV": 0.0, "conduction_band_bottom_eV": 1.48}, "HSE06": {"valence_band_top_eV": -0.25, "conduction_band_bottom_eV": 1.75}}, "host_static_permittivity_in_r²SCAN_principal_values": [7.4, 12.0, 14.9], "r²SCAN+rVV10": {"moments_and_shares": "within VASP's atomic spheres", "nearest_atoms_of_the_replaced_atom_Å": {"Se": [2.4, 2.44, 2.46]}, "by_charge": {"0": {"no_atom_moved_in_this_functional": true, "nearest_atoms_Å": {"Se": [2.68, 2.73, 2.76]}, "guest_off_its_site_Å": 0.25, "largest_move_of_a_host_atom_Å": 0.22, "the_cell's_moment_μB": 0, "highest_filled_orbital": {"eV": -0.12, "percent_on_the_guest": 0}, "lowest_empty_orbital": {"eV": 1.55, "percent_on_the_guest": 6}}}}, "HSE06": {"moments_and_shares": "Hirshfeld's and Voronoi's, in our DFT code", "nearest_atoms_of_the_replaced_atom_Å": {"Se": [2.38, 2.42, 2.44]}, "by_charge": {"0": {"nearest_atoms_Å": {"Se": [2.65, 2.71, 2.72]}, "guest_off_its_site_Å": 0.24, "largest_move_of_a_host_atom_Å": 0.23, "the_cell's_moment_μB": 0, "highest_filled_orbital": {"eV": -0.14, "percent_on_the_guest": 0}, "lowest_empty_orbital": {"eV": 2.13, "percent_on_the_guest": 5}}}}, "DD-RSH-CAM": {"moments_and_shares": "Hirshfeld's and Voronoi's, in our DFT code", "nearest_atoms_of_the_replaced_atom_Å": {"Se": [2.38, 2.42, 2.44]}, "by_charge": {"+2": {"is_settled": false, "nearest_atoms_Å": {"Se": [2.69, 2.71, 2.85], "As": [3.3]}, "guest_off_its_site_Å": 0.6, "largest_move_of_a_host_atom_Å": 1.31, "the_cell's_moment_μB": 0, "highest_filled_orbital": {"eV": -0.09, "percent_on_the_guest": 0}, "lowest_empty_orbital": {"eV": 1.68, "percent_on_the_guest": 19}}, "0": {"is_settled": false, "nearest_atoms_Å": {"Se": [2.65, 2.71, 2.73]}, "guest_off_its_site_Å": 0.24, "largest_move_of_a_host_atom_Å": 0.23, "the_cell's_moment_μB": 0, "highest_filled_orbital": {"eV": -0.15, "percent_on_the_guest": 0}, "lowest_empty_orbital": {"eV": 2.26, "percent_on_the_guest": 5}}, "-2": {"is_settled": false, "nearest_atoms_Å": {"Se": [2.69, 2.76, 2.77, 3.13, 3.33], "As": [3.34]}, "guest_off_its_site_Å": 0.29, "largest_move_of_a_host_atom_Å": 0.4, "the_cell's_moment_μB": 0, "highest_filled_orbital": {"eV": 1.39, "percent_on_the_guest": 2}, "lowest_empty_orbital": {"eV": 2.15, "percent_on_the_guest": 4}}}}}, "structure": {"host": {"relaxed_in": "r²SCAN+rVV10", "relaxed_by": "our DFT code", "cell": {"a": 4.322, "b": 9.996, "c": 12.807, "beta": 109.2}, "sites": [["As", "4e", 0.108, 0.1757, 0.4892], ["As", "4e", 0.3747, 0.1973, 0.7645], ["Se", "4e", 0.1281, 0.6193, 0.5974], ["Se", "4e", 0.3178, 0.0911, 0.3468], ["Se", "4e", 0.4401, 0.702, 0.3782]], "starting_structure": "a measured one from the Crystallography Open Database"}, "defect_in_r²SCAN+rVV10": {"supercell_vectors_Å": [[0.0, 9.996, 0.0], [0.104, 0.0, 12.094], [12.967, 0.0, 0.006]], "the_16_nearest_atoms_from_the_guest_by_charge_Å": {"0": [["Se", -0.58, 2.31, -1.22], ["Se", 1.79, -0.8, -1.9], ["Se", 1.66, 1.48, 1.64], ["As", 0.23, 0.46, 3.31], ["Se", -2.72, -0.62, -1.86], ["Se", -2.79, 1.41, 1.48], ["As", -0.91, -3.41, 0.16], ["Se", 1.93, -2.49, 1.88], ["As", 2.25, 1.38, -2.81], ["As", -2.14, 1.51, -2.86], ["Se", -2.38, -2.52, 1.89], ["As", -4.23, 0.21, -0.11], ["As", 4.45, 0.18, -0.09], ["Se", 3.78, 2.22, -1.13], ["Se", -0.71, 0.47, -4.55], ["Se", -0.21, 4.55, 1.21]]}}}, "notes": {"on all the methods": ["Charges from +2 to −2 were calculated, in a supercell of 60 atoms whose images lie 10.0 Å apart. There, at one mean-value k-point, away from Γ, VASP relaxed 61 defect structures with PBEsol, and then, with r²SCAN+rVV10, the best at each charge that the defect held. A relaxation stops, often at its first step in the second functional, once it is predicted to gain under 4 meV more in the first or 8 meV in the second (16 after its first step), and that gain is counted. One that runs out of steps may have up to 50 meV left. The size correction (after Kumagai and Oba) uses a static permittivity of 7.4 to 14.9 by axis. Of the structures in PBEsol, 20 began from random distortions on the reported site, at charges of +2, 0 and −2, and eight of these came to no usable end. Where PBEsol left other forms near the best there, the lowest few were relaxed in r²SCAN+rVV10 too. That stage, with its finds carried to nearby charges, lowered the first supercell's own state by 0.14 eV at +2. Each of two sites of As had its own search through the charges. The numbers here are for the site As1, on which the defect costs least in r²SCAN+rVV10, to within 0.1 eV, in mid-gap.", "Spin–orbit coupling is left out, and could move a level in the 6p shell of Bi by half an eV or more, though hardly one in its 6s shell.", "The levels on the other site are only for information, and are from r²SCAN+rVV10's energies in the first supercell, counted from HSE06's valence-band top. On As2 it costs 0.03 eV more in mid-gap, and has no level in the gap.", "An electron that might trap itself beside it wasn't sought.", "Only the nearest neighbours are listed, so longer bonds may be left out.", "An element's sites are numbered in the order in which the structure lists them.", "Every value leaves out spin–orbit coupling, which in r²SCAN+rVV10 hardly changes the host's gap.", "The host was relaxed with its symmetry kept. On a coarser k-mesh that both codes took, VASP's gap with the supercell's PAW files differs from our DFT code's in HSE06 by −0.006 eV (−0.3%), and in DD-RSH-CAM by +0.011 eV (+0.5%).", "DD-RSH-CAM's share of exact exchange comes from the electronic permittivity in r²SCAN, and wasn't made self-consistent. Fitted to the screening in the random-phase approximation on r²SCAN's bands, its inverse range is 1.20 Å⁻¹.", "The search can still miss a lower structure. In 91 settled defects of a random sample, twelve further random starting structures at each charge that they held lowered the least energy at some Fermi level by over 0.1 eV in 11, in r²SCAN's first supercell. The median of those falls was 0.4 eV (17% of the gap), and the largest 1.9 eV. Counting unstable charges too, 27 of 424 states fell by over 0.1 eV. This record's values include no such further random structures.", "At a charge of +2, the stage with random starts replaced the search's earlier state, for a gain of under 0.5 eV. That earlier state didn't go on to any larger supercell or hybrid, where it could be the lower. ", "To scale any error here, 0.1 eV is 5% of this crystal's gap in HSE06. The tests and other runs of ours that the methods' notes cite mostly used earlier builds of the programs."], "on r²SCAN+rVV10": ["Aligned by the mean electrostatic potential, HSE06's valence-band top lies 0.25 eV below r²SCAN+rVV10's, and its conduction-band bottom 0.26 eV above r²SCAN+rVV10's, whose gap is 1.48 eV with the supercell's settings. Unless it is said below, a deep level stays put while those edges move, so its depth changes by that edge's shift.", "With r²SCAN+rVV10, VASP also relaxed the states that are stable or nearly so in a larger supercell, of 120 atoms whose images lie 15.7 Å apart, and corrected them likewise. That changed their energies by +0.03 eV at +2, −0.01 eV at 0 and +0.10 eV at −2. In that cell they and the perfect crystal were last relaxed with four k-points in place of one, which by itself changed their energies by up to 0.01 eV, except that a state with a trapped or a widely spread carrier kept one, and takes that change from a state without it. The results include those changes, while the structures are the first cell's. Any other charge takes the change of the nearest one that was repeated. Counting from the valence-band top, the first cell alone gave no level in the gap.", "The defect is neutral at every Fermi level, with no level in the gap. No positive state was found to be stable in the gap (though the crossing (+2/0) lies only 0.10 eV inside the valence band). No negative state was found to be stable in the gap (though the crossing (0/−2) lies only 0.14 eV inside the conduction band).", "At a charge of 0, it has 3 Se at 2.68 to 2.76 Å, where As had 3 Se at 2.39 to 2.45 Å.", "At a charge of +2 it or the atoms near it can rearrange, but the best such structure that was found misses being stable by 0.20 eV where it comes nearest: it has 3 Se at 2.72 to 2.86 Å and 1 As at 3.29 Å, where As had 3 Se at 2.39 to 2.45 Å (of which 1 Se is now 4.21 Å away), and lies 0.6 Å off the site, and one Se atom has moved 1.3 Å away from the defect's site, and two Se have formed a bond of 2.39 Å.", "The supercell's shape and volume were held, and the strain around this Bi reaches its images, so the formation energies may be too high or too low.", "At a charge of −2, where it isn't stable, the last carriers may be the band's own, which only so small a cell holds near the defect.", "The chemical potentials rest on energies at 0 K in r²SCAN+rVV10, by our DFT code, of the elements, the host and any competing phases, each relaxed within its symmetry and searched for lower magnetic states in small cells. Those phases were picked from lists of known and predicted crystals by earlier calculations and learned potentials' estimates, so one may have been missed. Unmeasured cells that seem to be only the host with a little of the guest weren't counted.", "The formation energy depends only on the difference between the two chemical potentials, and other pairs may give the same."], "on HSE06": ["Our DFT code then relaxed the perfect cell and three of the defect's structures in HSE06, on the same lattice but without dispersion forces. The perfect cell's atoms moved by up to 0.03 Å, which gained 0.11 eV, and the defect's structures were given the same moves beforehand. The valence-band top and the gap of 2.04 eV are HSE06's by our DFT code for the crystal's own cell, whose atoms were relaxed likewise, but on a k-mesh and with its symmetry kept. That widened the gap by 0.04 eV.", "At each structure's end our DFT code searched for a lower electronic state, with the net spin free. The atoms were held in that search, so it can miss a state that is lower only once they have moved. For the states that count it found none more than 0.03 eV lower.", "With r²SCAN+rVV10, VASP also relaxed the states that are stable or nearly so in a larger supercell, of 120 atoms whose images lie 15.7 Å apart, and corrected them likewise. That changed their energies by +0.03 eV at +2, −0.01 eV at 0 and +0.10 eV at −2. In that cell they and the perfect crystal were last relaxed with four k-points in place of one, which by itself changed their energies by up to 0.01 eV, except that a state with a trapped or a widely spread carrier kept one, and takes that change from a state without it. HSE06 wasn't run in that cell, and its energies at those charges are given the same changes. Any other charge takes the change of the nearest one that was repeated.", "The defect is neutral at every Fermi level, with no level found in the gap. No positive state was found to be stable in the gap (though the crossing (+2/0) lies only 0.04 eV inside the valence band). No negative state was found to be stable in the gap (though the crossing (0/−2) lies only 0.03 eV inside the conduction band).", "Counting from the valence-band top, the study from r²SCAN+rVV10's energies, in HSE06's gap of 2.00 eV on r²SCAN's structure, has no level in the gap.", "At a charge of 0, it has 3 Se at 2.65 to 2.72 Å, where As had 3 Se at 2.38 to 2.44 Å.", "At a charge of +2 it can rearrange, but the best such structure that was found misses being stable by 0.09 eV where it comes nearest: it has 3 Se at 2.69 to 2.84 Å, where As had 3 Se at 2.38 to 2.44 Å (of which 1 Se is now 4.24 Å away), and lies 0.6 Å off the site, and one Se atom has moved 1.3 Å away from the defect's site, and two Se have formed a bond of 2.34 Å.", "The defect's own relaxation in HSE06 gained 0.03 eV at +2, 0.01 eV at 0 and 0.04 eV at −2."], "on DD-RSH-CAM": ["Our DFT code then relaxed the perfect cell and three of the defect's structures in DD-RSH-CAM, on the same lattice but without dispersion forces. The perfect cell's atoms moved by up to 0.03 Å, which gained 0.12 eV, and the defect's structures were given the same moves beforehand. The valence-band top and the gap of 2.16 eV are DD-RSH-CAM's by our DFT code for the crystal's own cell, whose atoms were relaxed likewise, but on a k-mesh and with its symmetry kept. That widened the gap by 0.04 eV. DD-RSH-CAM's share of exact exchange falls from 100% at short range to 11% at long range, which is the inverse of the crystal's electronic permittivity, and is half way between at 0.4 Å.", "A charge of −2 isn't counted, since its last carriers are probably the band's own, which only so small a cell holds near the defect.", "At each structure's end our DFT code searched for a lower electronic state, with the net spin free. The atoms were held in that search, so it can miss a state that is lower only once they have moved. For the states that count it found none more than 0.03 eV lower.", "With r²SCAN+rVV10, VASP also relaxed the states that are stable or nearly so in a larger supercell, of 120 atoms whose images lie 15.7 Å apart, and corrected them likewise. That changed their energies by +0.03 eV at +2, −0.01 eV at 0 and +0.10 eV at −2. In that cell they and the perfect crystal were last relaxed with four k-points in place of one, which by itself changed their energies by up to 0.01 eV, except that a state with a trapped or a widely spread carrier kept one, and takes that change from a state without it. DD-RSH-CAM wasn't run in that cell, and its energies at those charges are given the same changes. Any other charge takes the change of the nearest one that was repeated.", "As the Fermi level rises through the gap, the defect's charge seems to go from +2 to 0, then −2. (+2/0) isn't settled: at a charge of +1, no state was found that holds its electron, but with a calculated band mass of 0.71 free-electron masses that would be bound too tightly for a hydrogen-like model. Whatever that state's energy, the charges +2 and 0 cross 0.02 eV above the valence-band top and 2.13 eV below the conduction-band bottom. The charge of 0 may not be stable at all, since the state at a charge of +1 may lie lower. (0/−2) isn't settled: at a charge of −1, no state was found that holds its hole, but with a calculated band mass of 0.7 free-electron masses that would be bound too tightly for a hydrogen-like model. Whatever that state's energy, the charges 0 and −2 cross 2.12 eV above the valence-band top and 0.04 eV below the conduction-band bottom. The charge of 0 may not be stable at all, since the state at a charge of −1 may lie lower.", "Counting from the valence-band top, the study from r²SCAN+rVV10's energies, in HSE06's gap of 2.0 eV, has no level in the gap.", "At a charge of 0, it has 3 Se at 2.65 to 2.73 Å, where As had 3 Se at 2.38 to 2.44 Å. At a charge of +2, it has 3 Se at 2.69 to 2.85 Å, where As had 3 Se at 2.38 to 2.44 Å (of which 1 Se is now 4.24 Å away), and lies 0.6 Å off the site, and one Se atom has moved 1.3 Å away from the defect's site, and two Se have formed a bond of 2.34 Å. At a charge of −2, it has 4 Se at 2.69 to 3.13 Å, where As had 3 Se at 2.38 to 2.44 Å, and lies 0.3 Å off the site.", "The defect's own relaxation in DD-RSH-CAM gained 0.03 eV at +2, 0.01 eV at 0 and 0.03 eV at −2. At a charge of −2 a carrier has a wide orbital, which in so small a cell gains up to 0.18 eV too much by exchange with itself, so it may be bound that much less."]}, "run_times": ["HSE06 single point, with a search for lower states, in our DFT code (60 atoms): 222 s on 8 vCPUs (AMD EPYC).", "HSE06 relaxation, with a search for lower states, in our DFT code (60 atoms): 16 s on one H200.", "HSE06 band edges of the host in our DFT code (20 atoms): 18 s on 16 vCPUs (AMD EPYC).", "HSE06 relaxation of the host's own cell in our DFT code (20 atoms): 133 s on 8 vCPUs (Intel Xeon).", "HSE06 band edges of the host in our DFT code (20 atoms): 52 s on 8 vCPUs (AMD EPYC).", "HSE06 relaxation, with a search for lower states, in our DFT code, 3 runs (60 atoms): 281 to 587 s each on 8 vCPUs (AMD EPYC, Intel Xeon).", "DD-RSH-CAM single point, with a search for lower states, in our DFT code (60 atoms): 384 s on 8 vCPUs (AMD EPYC).", "DD-RSH-CAM relaxation, with a search for lower states, in our DFT code, 4 runs (60 atoms): 313 to 1,580 s each on 8 vCPUs (AMD EPYC, Intel Xeon).", "DD-RSH-CAM band edges of the host in our DFT code (20 atoms): 24 s on 16 vCPUs (AMD EPYC).", "DD-RSH-CAM relaxation of the host's own cell in our DFT code (20 atoms): 84 s on 8 vCPUs (AMD EPYC).", "DD-RSH-CAM band edges of the host in our DFT code (20 atoms): 127 s on 8 vCPUs (Intel Xeon).", "HSE06 single point of a reference in our DFT code, 2 runs (2 atoms): 16 to 28 s each on 8 vCPUs (AMD EPYC).", "r²SCAN+rVV10 single point, with a search for lower states, in our DFT code, 2 runs (60 atoms): 83 to 217 s each on 8 vCPUs (AMD EPYC, Intel Xeon).", "r²SCAN+rVV10 single point of a reference in our DFT code, 2 runs (2 atoms): 7 to 14 s each on 8 vCPUs (Intel Xeon)."]}